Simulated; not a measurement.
{"material": "amorphous SiO₂/largely crystalline HfO₂ with an oxide layer of 75% Li and 25% Ca", "family": "dipole layers between amorphous silica and largely crystalline hafnia", "design": {"dopant": "Li", "codopant": "Ca", "share": 25}, "added_cations_1e14_per_cm2": {"Ca": 1.81, "Li": 5.44}, "method": "Learned potentials made this structure. NEP89 quenched the two films, and PET-MAD relaxed them, and then, with every mass set to 25 u, melted the middle of the stack at 5000 K, held it at 3200 K for 4.5 ps, cooled it to 1400 K in 9 ps and then to 100 K, and relaxed it. r²SCAN at 500 eV (PAW, Γ point, dipole correction) then relaxed it for up to 12 steps, towards 0.12 eV/Å. Atoms tagged 0 stayed where the potentials put them, and those tagged 2 moved as one body. The undoped stacks' and crystalline oxides' values were calculated beforehand in the DFT code, with the same PAW files. A threshold shift is the vacuum step of a blank, which is the same stack with a layer of HfO₂, less this stack's.", "check_against_measurements": "This method missed its check: for six elements, differences between mean shifts were 0.32 V off, where 0.25 was allowed and predicting no change gives 0.44. That supports a large change's direction, and not its size. The other quantities are unchecked. No measured shift was compared for Ca. No measured shift was compared for Li.", "limits": "There is no silicon channel, gate metal or fixed charge, and the layer was put at the interface by hand. The potentials have no explicit long-range electrostatics. PET-MAD's energies favour large dipoles more than r²SCAN's do, so it probably exaggerates differences between layers. The slab's free faces can set its gap. The melt's height is fixed by an assumed volume for each oxide, which the added thickness mostly repeats.", "note": "This is one small glass. Its step scatters from glass to glass by 0.6 to 1.2 V, depending on the layer, so only the mean of many is a prediction. A state's shares are as the DFT code divides it among the atoms, and another division would give other shares.", "zero_of_the_shifts": "The blank only adds HfO₂ to HfO₂, which should shift nothing, yet its vacuum step lies 0.26 ± 0.05 V from that of the stack with no layer, for an unknown cause. So the zero of these shifts is unsure by about that much, and those from the blank were mostly more negative than the measured ones.", "threshold_shift_of_all_cells_V": {"mean": -0.872, "standard_error": 0.086, "cells": 127, "mean_from_the_stack_with_no_layer": -0.613}, "r2SCAN": {"vacuum_step_hafnia_less_silica_eV": 0.017, "slab_gap_eV": 3.356, "highest_filled_state_shares": {"O": 0.95, "Si": 0.01, "Hf": 0.04, "Li": 0.0, "Ca": 0.0}, "lowest_empty_state_shares": {"O": 0.68, "Si": 0.22, "Hf": 0.01, "Li": 0.07, "Ca": 0.03}, "threshold_shift_V": -1.479, "largest_force_left_eV_per_angstrom": 0.074, "dopants": {"Ca": {"effective_coordination_number": 4.46, "oxygen_bond_angstrom": 2.329, "share_of_its_oxygens_on_Si": 0.89, "share_of_its_oxygens_on_Hf": 0.44}, "Li": {"effective_coordination_number": 3.03, "oxygen_bond_angstrom": 1.985, "share_of_its_oxygens_on_Si": 0.84, "share_of_its_oxygens_on_Hf": 0.32}}, "Si_O_Si_bridges": 40, "oxygens_on_one_Si": 16, "O_O_bonds": 0}, "structure_from_the_learned_potentials": {"cell_angstrom": [10.5, 10.5, 28.0], "elements": "O Si O O O O O O O O O O O Si Si Si O O Si Si O O O O Si Si O Si Si O Si O Si O O O O Si O Si Si O O O Si O O O O O Si O O O O O O O Si O Si O Si O O Si Si Si Si O O O Hf O O Hf Hf O O O O O O O O O O O O Hf O O O Hf O Hf O O O O O O Hf O Hf O O Hf Hf Hf O O Hf O O O Hf Hf O O O O Hf O Hf Hf O Hf O Hf O Hf O O Hf Hf O O O Hf O O O Hf O Li O Li O Ca Li Li Ca Li O Li O", "tags": "0110011100010000110011011111000110010011100000101001011000011110001100111112112222211121222111121121222111221121222211221121212211222112221112121111111111111", "positions_angstrom": [[9.02, 7.674, 6.302], [0.216, 0.412, 15.968], [1.364, 7.348, 11.027], [6.569, 7.898, 8.912], [5.704, 0.952, 7.954], [3.879, 8.119, 11.184], [5.844, 6.202, 10.707], [2.524, 1.595, 10.204], [7.184, 9.766, 6.364], [5.627, 4.313, 5.736], [6.888, 3.154, 7.621], [0.948, 3.165, 11.806], [9.786, 10.264, 6.262], [10.114, 6.482, 6.64], [3.222, 9.884, 6.582], [6.782, 3.162, 5.993], [0.78, 4.132, 14.545], [2.082, 6.191, 13.556], [4.653, 4.762, 7.002], [9.652, 3.538, 6.277], [3.37, 5.664, 10.627], [10.337, 5.469, 12.442], [3.261, 10.345, 8.134], [5.761, 2.738, 9.995], [4.444, 6.599, 11.404], [2.013, 6.26, 9.987], [1.883, 9.564, 10.088], [0.606, 5.594, 13.966], [9.175, 4.836, 8.899], [6.327, 1.685, 5.502], [5.993, 0.391, 6.43], [6.929, 9.948, 10.57], [2.327, 8.653, 11.368], [0.166, 2.249, 6.135], [3.303, 5.57, 6.577], [2.462, 3.223, 16.682], [5.41, 5.811, 7.968], [2.508, 6.942, 6.994], [5.683, 1.102, 12.479], [6.945, 1.862, 13.372], [7.753, 8.796, 9.698], [2.224, 7.022, 8.587], [3.272, 8.268, 6.502], [9.987, 6.098, 8.232], [8.67, 9.215, 6.793], [1.891, 0.118, 5.961], [8.859, 8.272, 10.727], [4.352, 3.371, 7.838], [0.267, 0.429, 19.016], [10.084, 5.055, 5.83], [0.534, 0.724, 6.664], [9.296, 4.156, 10.407], [1.067, 7.062, 6.283], [2.079, 9.288, 12.78], [2.612, 1.589, 12.821], [8.748, 9.251, 8.414], [8.274, 3.358, 5.421], [9.363, 3.619, 7.86], [5.638, 2.512, 8.427], [7.947, 0.581, 12.865], [6.663, 10.217, 12.162], [5.474, 3.764, 16.645], [0.156, 4.4, 11.256], [4.597, 10.316, 5.862], [0.81, 0.624, 8.294], [6.348, 6.304, 9.168], [1.548, 1.668, 11.604], [3.527, 5.687, 14.104], [2.168, 0.381, 9.184], [7.698, 5.417, 9.163], [1.575, 0.573, 16.811], [1.015, 5.016, 10.01], [3.848, 7.337, 17.244], [3.444, 5.687, 18.274], [8.812, 8.581, 16.805], [1.974, 0.58, 22.146], [1.9, 4.344, 18.256], [5.432, 8.684, 16.75], [3.723, 6.979, 22.578], [3.723, 9.786, 22.519], [7.222, 9.788, 22.527], [7.225, 1.729, 22.577], [3.724, 4.536, 22.524], [7.239, 8.936, 18.851], [0.179, 3.444, 18.916], [3.654, 0.533, 18.348], [8.964, 4.583, 20.57], [0.193, 9.38, 15.392], [8.973, 7.304, 20.763], [8.973, 0.582, 22.149], [5.472, 9.831, 20.565], [3.753, 1.4, 15.287], [3.955, 6.518, 15.406], [5.43, 9.894, 18.434], [0.131, 8.449, 18.724], [1.974, 5.83, 22.151], [6.772, 1.956, 14.952], [6.934, 6.17, 15.303], [8.963, 9.831, 20.565], [0.659, 5.655, 17.457], [7.222, 4.538, 22.532], [5.473, 4.582, 20.57], [5.475, 0.581, 22.15], [4.631, 6.257, 12.968], [5.371, 4.636, 18.509], [5.783, 6.486, 18.02], [3.724, 1.727, 22.577], [0.225, 3.167, 21.051], [4.236, 2.006, 17.095], [1.891, 9.933, 18.422], [1.971, 4.578, 20.568], [3.775, 8.589, 18.932], [3.726, 8.416, 21.048], [1.975, 2.052, 20.759], [5.474, 7.304, 20.765], [1.971, 9.827, 20.564], [6.913, 4.108, 15.256], [0.101, 7.521, 16.688], [0.222, 9.786, 22.516], [0.225, 6.979, 22.577], [0.452, 1.373, 14.658], [8.379, 3.748, 16.432], [0.224, 8.416, 21.047], [8.61, 6.266, 17.814], [7.224, 3.172, 21.054], [9.201, 9.9, 18.444], [7.225, 6.98, 22.579], [3.725, 3.167, 21.05], [3.848, 3.253, 18.883], [9.01, 4.418, 18.255], [0.226, 1.727, 22.576], [8.972, 5.833, 22.154], [5.476, 2.054, 20.765], [7.206, 3.713, 18.919], [7.213, 7.395, 16.94], [5.475, 5.832, 22.155], [8.974, 2.055, 20.763], [0.223, 4.537, 22.522], [9.325, 0.701, 16.805], [2.161, 2.666, 14.71], [6.035, 1.058, 17.564], [1.974, 7.301, 20.761], [3.594, 4.094, 14.156], [7.223, 8.421, 21.051], [2.043, 8.232, 16.999], [7.661, 1.574, 16.563], [7.15, 3.428, 13.014], [9.943, 7.124, 11.513], [10.321, 6.659, 14.857], [3.922, 10.325, 13.757], [5.96, 7.366, 14.0], [4.508, 2.126, 11.214], [10.332, 10.103, 13.291], [10.241, 9.873, 10.039], [0.32, 0.68, 11.404], [7.03, 3.752, 11.035], [6.014, 9.071, 13.044]]}, "structure_after_r2SCAN": {"cell_angstrom": [10.5, 10.5, 28.0], "elements": "O Si O O O O O O O O O O O Si Si Si O O Si Si O O O O Si Si O Si Si O Si O Si O O O O Si O Si Si O O O Si O O O O O Si O O O O O O O Si O Si O Si O O Si Si Si Si O O O Hf O O Hf Hf O O O O O O O O O O O O Hf O O O Hf O Hf O O O O O O Hf O Hf O O Hf Hf Hf O O Hf O O O Hf Hf O O O O Hf O Hf Hf O Hf O Hf O Hf O O Hf Hf O O O Hf O O O Hf O Li O Li O Ca Li Li Ca Li O Li O", "tags": "0110011100010000110011011111000110010011100000101001011000011110001100111112112222211121222111121121222111221121222211221121212211222112221112121111111111111", "positions_angstrom": [[9.02, 7.674, 6.302], [0.213, 0.229, 15.896], [1.319, 7.301, 10.981], [6.569, 7.898, 8.912], [5.704, 0.952, 7.954], [3.836, 8.058, 11.176], [5.824, 6.196, 10.69], [2.533, 1.588, 10.182], [7.184, 9.766, 6.364], [5.627, 4.313, 5.736], [6.888, 3.154, 7.621], [0.959, 3.103, 11.747], [9.786, 10.264, 6.262], [10.114, 6.482, 6.64], [3.222, 9.884, 6.582], [6.782, 3.162, 5.993], [0.79, 3.973, 14.452], [2.074, 6.044, 13.481], [4.653, 4.762, 7.002], [9.652, 3.538, 6.277], [3.348, 5.611, 10.586], [10.321, 5.38, 12.393], [3.261, 10.345, 8.134], [5.754, 2.717, 9.995], [4.413, 6.542, 11.384], [1.989, 6.213, 9.961], [1.894, 9.539, 10.058], [0.606, 5.444, 13.906], [9.175, 4.836, 8.899], [6.327, 1.685, 5.502], [5.993, 0.391, 6.43], [6.914, 9.937, 10.51], [2.284, 8.6, 11.33], [0.166, 2.249, 6.135], [3.303, 5.57, 6.577], [2.471, 3.034, 16.606], [5.41, 5.811, 7.968], [2.508, 6.942, 6.994], [5.667, 0.971, 12.44], [6.934, 1.723, 13.325], [7.755, 8.782, 9.689], [2.224, 7.022, 8.587], [3.272, 8.268, 6.502], [9.987, 6.098, 8.232], [8.67, 9.215, 6.793], [1.891, 0.118, 5.961], [8.849, 8.262, 10.734], [4.352, 3.371, 7.838], [0.268, 0.185, 18.934], [10.084, 5.055, 5.83], [0.534, 0.724, 6.664], [9.281, 4.101, 10.378], [1.067, 7.062, 6.283], [2.014, 9.213, 12.743], [2.616, 1.469, 12.762], [8.748, 9.251, 8.414], [8.274, 3.358, 5.421], [9.363, 3.619, 7.86], [5.638, 2.512, 8.427], [7.936, 0.45, 12.819], [6.651, 10.104, 12.113], [5.469, 3.556, 16.57], [0.153, 4.328, 11.206], [4.597, 10.316, 5.862], [0.81, 0.624, 8.294], [6.348, 6.304, 9.168], [1.543, 1.604, 11.573], [3.509, 5.496, 14.025], [2.168, 0.381, 9.184], [7.698, 5.417, 9.163], [1.581, 0.355, 16.728], [0.995, 4.961, 9.948], [3.849, 7.097, 17.189], [3.46, 5.462, 18.246], [8.814, 8.378, 16.72], [1.976, 0.322, 22.054], [1.901, 4.134, 18.198], [5.419, 8.453, 16.664], [3.725, 6.72, 22.486], [3.724, 9.527, 22.427], [7.223, 9.529, 22.434], [7.226, 1.471, 22.485], [3.725, 4.278, 22.432], [7.232, 8.675, 18.754], [0.18, 3.216, 18.821], [3.661, 0.299, 18.256], [8.965, 4.324, 20.478], [0.167, 9.214, 15.291], [8.974, 7.046, 20.671], [8.974, 0.324, 22.057], [5.474, 9.572, 20.473], [3.751, 1.223, 15.211], [3.921, 6.244, 15.371], [5.428, 9.661, 18.347], [0.128, 8.23, 18.635], [1.975, 5.572, 22.059], [6.747, 1.783, 14.896], [6.934, 5.986, 15.223], [8.964, 9.573, 20.473], [0.685, 5.448, 17.383], [7.223, 4.28, 22.44], [5.474, 4.324, 20.478], [5.476, 0.323, 22.058], [4.611, 6.139, 12.926], [5.372, 4.411, 18.437], [5.794, 6.246, 17.93], [3.725, 1.468, 22.484], [0.226, 2.909, 20.959], [4.251, 1.785, 17.034], [1.895, 9.704, 18.336], [1.973, 4.32, 20.476], [3.777, 8.358, 18.846], [3.727, 8.158, 20.956], [1.976, 1.794, 20.667], [5.475, 7.045, 20.673], [1.972, 9.569, 20.471], [6.905, 3.935, 15.203], [0.105, 7.307, 16.64], [0.223, 9.528, 22.424], [0.226, 6.72, 22.484], [0.448, 1.217, 14.598], [8.373, 3.558, 16.354], [0.226, 8.157, 20.955], [8.631, 6.05, 17.73], [7.225, 2.914, 20.962], [9.19, 9.685, 18.363], [7.226, 6.722, 22.487], [3.726, 2.909, 20.958], [3.854, 3.01, 18.793], [9.008, 4.197, 18.192], [0.227, 1.469, 22.484], [8.974, 5.574, 22.062], [5.477, 1.796, 20.673], [7.211, 3.47, 18.825], [7.22, 7.195, 16.881], [5.476, 5.573, 22.062], [8.975, 1.797, 20.67], [0.224, 4.278, 22.43], [9.327, 0.515, 16.739], [2.156, 2.5, 14.672], [6.042, 0.823, 17.479], [1.975, 7.043, 20.669], [3.586, 3.902, 14.002], [7.225, 8.163, 20.959], [2.047, 8.006, 16.916], [7.659, 1.399, 16.504], [7.158, 3.283, 12.963], [9.915, 7.07, 11.532], [10.301, 6.48, 14.799], [3.899, 10.169, 13.706], [6.016, 7.192, 13.924], [4.491, 2.112, 11.248], [10.28, 10.001, 13.228], [10.22, 9.884, 9.984], [0.307, 0.631, 11.347], [7.074, 3.642, 11.034], [6.022, 8.913, 12.944]]}, "run_times": ["melt and quench of 2 cells with the learned potential PET-MAD, 64 runs (157 atoms): 1,968 to 5,883 s each on 4 vCPUs (AMD EPYC, Intel Xeon).", "r²SCAN relaxation, 127 runs (157 atoms): 94 to 970 s each on 16 vCPUs (AMD EPYC, Intel Xeon).", "HSE06 single point, 4 runs (157 atoms): 369 to 795 s each on 16 vCPUs (AMD EPYC, Intel Xeon)."]}